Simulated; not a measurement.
{"formula": "HfZrSe4", "space_group": "C2/m", "property": "Bader charges", "method": {"name": "r²SCAN+rVV10, with Bader's analysis of the density", "program": "our DFT code", "known_error": "In our tests on over 100 crystals, our DFT code's and VASP's mean charges of an element differed by 0.01 e in the median, and by about 0.3 e at most, in perchlorates, where our DFT code's match a calculation with all the electrons."}, "notes": ["A Bader charge is not an oxidation state: in a salt it's usually smaller, and in an alloy it also counts how the atoms share the space.", "Our own script averages the atoms' charges, and gives any maximum of the density on a bond between two like atoms of a non-metal or metalloid to those atoms.", "The values leave out spin–orbit coupling.", "The remaining notes are on the crystal's structure and ground state.", "With spin–orbit coupling a gap in r²SCAN+rVV10 is usually too narrow, so it needn't be nearer the real one than the gap without."], "caution": "The crystal's structure or ground state is in some doubt; see the notes after the results.", "structure": {"cell": {"a": 12.894, "b": 3.772, "c": 6.534, "beta": 99.74}, "sites": [["Hf", "2a", 0, 0, 0], ["Zr", "2d", 0, 0.5, 0.5], ["Se", "4i", 0.1232, 0, 0.3718], ["Se", "4i", 0.3773, 0, 0.1231]], "relaxed_in": "r²SCAN+rVV10", "starting_structure": "a calculated one from the Alexandria database"}, "values": {"mean_charges_e": {"Hf": 2.09, "Zr": 2.04, "Se": -1.03}, "mean_basin_volumes_Å3": {"Hf": 13.1, "Zr": 13.2, "Se": 32.6}}, "ground_state": {"method": "r²SCAN+rVV10", "program": "our DFT code", "energy_above_hull_meV_per_atom": 10, "magnetic_order": "none"}, "notes_on_the_results": {"notes": ["The remaining notes are on the crystal's structure and ground state.", "Another structure of this formula, one built by analogy in space group P2/m, lies 9 meV per atom below the crystal.", "At its size, the gap in r²SCAN+rVV10 is typically 20 to 40% too narrow, by our tests, and can be under half the real one."]}, "run_times": {"this_property": ["Our DFT code, r²SCAN+rVV10 single point with Bader charges (6 atoms, 240 k-points): 30 s on 4 vCPUs (AMD EPYC)."]}}